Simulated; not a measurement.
{"material": "amorphous Zr₅₄Ta₂₇Hf₁₉ oxide", "nominal_atomic_percent": {"Hf": 6.06, "O": 68.1, "Ta": 8.61, "Zr": 17.22}, "how_its_cells_were_made": "The learned potential PET-MAD-S 1.6 cooled 6 melts of about 98 atoms (starting temperature 4100 to 4500 K) at 90 to 98 K/ps, with its pressure corrected to DFT's, to 45% of their starting temperature, and then to 300 K in a few ps. VASP, in r²SCAN+rVV10 without spin, then relaxed each glass's atoms and volume at 0 K. Springs kept the hot anions from pairing. So fast a quench leaves more disorder than a real glass has, and the composition may really crystallise or unmix.", "cell": "Number 4 of 6. One cell's values scatter about the glass's.", "atoms_in_the_cell": {"Hf": 6, "O": 66, "Ta": 8, "Zr": 17}, "structure": {"method": "A learned potential's quench, last relaxed in r²SCAN+rVV10 by our DFT code.", "cubic_cell_side_angstrom": 10.522, "positions_angstrom": {"Hf": [[0.34, 6.37, 3.29], [0.74, 4.65, 6.23], [3.44, 6.16, 5.21], [8.01, 1.25, 2.39], [0.43, 0.4, 0.92], [0.16, 0.75, 4.22]], "O": [[7.11, 4.95, 5.77], [4.03, 2.35, 2.78], [1.55, 0.08, 2.68], [3.35, 9.86, 7.66], [2.96, 3.02, 0.55], [5.55, 7.1, 1.22], [3.71, 9.41, 1.8], [3.26, 5.47, 1.02], [3.3, 8.12, 5.6], [7.25, 0.61, 8.69], [0.71, 4.61, 2.1], [1.59, 2.49, 3.68], [2.2, 0.66, 0.06], [4.49, 0.18, 4.24], [1.03, 8.76, 7.3], [9.19, 7.3, 4.02], [2.94, 4.26, 8.72], [7.64, 1.68, 6.05], [2.7, 1.84, 8.02], [4.99, 7.57, 7.49], [6.69, 8.06, 3.47], [0.23, 1.07, 8.86], [7.29, 10.44, 3.8], [10.5, 9.19, 10.51], [8.4, 2.94, 9.08], [7.23, 5.84, 8.27], [7.87, 3.1, 1.57], [0.13, 2.45, 0.63], [9.6, 10.42, 2.54], [8.17, 8.59, 1.37], [1.16, 7.98, 4.19], [4.85, 2.06, 6.01], [5.01, 0.68, 9.98], [4.58, 4.96, 6.62], [7.71, 7.77, 6.35], [2.14, 6.09, 6.75], [2.55, 3.38, 5.94], [8.05, 5.1, 10.47], [4.48, 4.69, 3.3], [1.86, 7.16, 9.62], [9.99, 4.82, 4.57], [0.04, 5.18, 10.01], [5.42, 6.64, 4.97], [2.03, 0.19, 5.23], [6.68, 2.46, 3.92], [9.22, 3.57, 6.73], [3.76, 7.23, 3.15], [8.45, 0.71, 0.42], [0.03, 1.26, 6.24], [5.28, 3.12, 8.78], [6.74, 8.61, 9.43], [10.0, 6.16, 7.04], [5.99, 10.0, 6.56], [9.16, 9.74, 7.74], [9.31, 2.16, 3.7], [1.97, 5.3, 4.14], [9.58, 9.64, 4.89], [0.56, 3.78, 8.05], [5.63, 3.74, 0.64], [9.05, 7.38, 9.54], [3.97, 8.53, 9.65], [6.05, 1.45, 1.59], [6.88, 5.08, 2.89], [9.66, 6.36, 1.57], [1.42, 7.46, 1.61], [5.04, 5.99, 9.61]], "Ta": [[5.83, 3.43, 2.53], [0.2, 7.15, 0.07], [6.15, 0.66, 5.23], [5.65, 6.58, 3.07], [6.4, 6.53, 6.67], [8.4, 8.79, 3.21], [4.03, 3.31, 7.3], [4.16, 4.48, 10.15]], "Zr": [[3.18, 1.76, 4.67], [6.78, 2.04, 10.09], [2.79, 9.04, 3.84], [8.96, 1.53, 7.6], [3.89, 0.77, 1.14], [6.93, 6.71, 10.2], [3.41, 7.58, 0.78], [9.53, 4.24, 1.06], [2.51, 3.96, 2.5], [8.52, 9.52, 9.69], [9.11, 4.91, 8.48], [8.3, 3.65, 4.99], [2.87, 7.86, 7.82], [1.49, 0.24, 7.39], [5.27, 9.74, 8.51], [9.69, 8.25, 6.38], [1.49, 2.71, 9.48]]}}, "density": {"method": "The volume that VASP's r²SCAN+rVV10 gave after the learned potential's quench.", "known_error": "It was 4% from the measured density (root mean square) in 45 oxide glasses and dense films.", "g_per_cm3": 7.31}, "thermal_conductivity": {"method": "Calculated by the harmonic theory of Allen and Feldman, in r²SCAN+rVV10 without spin, by our plane-wave PAW DFT code. That relaxed the cell's atoms again at its volume, to 0.003 eV/Å, and found its force constants by perturbation theory, at 500 eV and Γ. They were interpolated to 4×4×4 wavevectors, with the long-ranged forces of the Born charges. A mode's diffusivity sums its couplings to the others by the heat flux, and we gave that sum's delta function a Gaussian's standard deviation of 1.1 meV, which is four spacings of the lower half of the modes. The modes have Bose–Einstein statistics, and the structure is frozen at every temperature. Anharmonicity, the long free paths of sound waves, any electrons' heat and a film's interfaces are left out.", "known_error": "It usually reads low, and it failed its check on films. For about 55 bulk oxide glasses at room temperature, it gave a median 0.8 of the measured value, and 0.65 to 1.1 for eight in ten. About a quarter of those were measured as diffusivities, which we multiplied by our own heat capacities. For 19 oxide and nitride films the median was 0.8 too, but that range was 0.5 to 1.6, and it predicted the changes between one laboratory's films no better than assuming none. In–Zn and In–Ga–Zn oxides read 0.45 to 0.75, and no oxide of Hf or Zr could be checked. Other temperatures are nearly unchecked, and the cold values can be much lower still, as Si₃N₄'s was at 100 K.", "at_300_k_w_per_m_k": 0.971, "along_x_y_and_z_at_300_k_w_per_m_k": [0.975, 0.934, 1.0], "by_temperature_w_per_m_k": {"100 K": 0.457, "150 K": 0.652, "200 K": 0.796, "250 K": 0.898, "300 K": 0.971, "400 K": 1.06, "500 K": 1.11, "600 K": 1.14}}, "dielectric_response": {"method": "Perturbation theory in r²SCAN+rVV10 by our DFT code, on a shifted 2×2×2 mesh, with the ions' part from the harmonic modes at Γ. One soft mode can dominate that part in a cell.", "known_error": "These weren't themselves checked against measurements. In 356 oxide cells both constants were a median 2% above those of a method in VASP, whose static constant erred by about 25% against measured oxides. That one was 1.6 to 1.8 times too high for five of nine films with much La or Zr, and only 0.4 to 0.6 of the four highest measured constants, those of Nb₂O₅, SrTa₂O₆, LaLuO₃ and a bismuth borate.", "electronic_dielectric_constant": 4.86, "static_dielectric_constant": 25.7, "mean_born_charges_e": {"Hf": 5.08, "O": -2.6, "Ta": 6.17, "Zr": 5.39}}, "run_times": ["r²SCAN+rVV10 relaxation, perturbation theory with a field and Allen–Feldman sums in our DFT code (97 atoms): 515 s on 16 vCPUs (AMD EPYC)."]}